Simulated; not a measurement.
{"formula": "Ir3Te8", "space_group": "R-3", "property": "optical response and colour of a metal", "method": {"name": "r²SCAN+rVV10", "program": "dft", "known_error": "In our tests on 21 metals, its reflectance near 633 nm missed the measured one by 4 percentage points in the median, but by 19 to 28 in copper, TiN and AuAl₂, and in an earlier test by 38 in VN."}, "notes": ["The spectrum is that of independent particles, without local fields or spin–orbit coupling. The free electrons' damping isn't calculated, but taken as 0.1 eV. The transitions between bands are smeared by 0.1 eV, and their lifetimes, which would smooth peaks and dips, are left out.", "A reflectance is a flat surface's at normal incidence, and the colour is that of its mirror reflection in daylight. They and ε are means over polarisations. The film is free-standing and has that mean ε, and the sunlight is AM1.5G. The sphere is far smaller than the wavelength, and a value for a range is a mean over photon energy.", "The lowest plasmon is taken as the first energy at which ε₁ rises through zero with an ε₂ under 2, or under 5 if that zero is sharp. The strongest peak of energy loss can lie far higher."], "caution": "The crystal's structure or ground state is in some doubt; see the notes after the results.", "values": {"unscreened_plasma_energy_of_free_electrons_eV": 2.44, "least_unscreened_plasma_energy_over_polarisations_eV": 1.67, "polarisation_of_plasmon_and_onset": "across c", "lowest_plasmon_eV": 0.57, "interband_onset_eV": null, "width_of_clear_window_above_plasmon_eV": 0.04, "reflectance_percent": {"450 nm": 48, "550 nm": 46, "633 nm": 47, "650 nm": 47}, "permittivity_at_633_nm": {"ε1": 17, "ε2": 19}, "interband_ε2": {"0.5 eV": 1.2, "0.75 eV": 4.0, "1 eV": 10, "1.25 eV": 11, "1.5 eV": 15, "2 eV": 19, "3 eV": 20, "5 eV": 9.1}, "colour_CIELAB": {"L*": 74, "a*": 1, "b*": -1, "C*": 2}, "sunlight_absorbed_by_an_opaque_piece_percent": 54, "daylight_through_a_10_nm_film_percent": 23, "width_of_hyperbolic_range_eV": 0.1, "absorption_of_a_small_sphere_in_water_um2_per_um3": {"400 to 700 nm": 7.7, "700 to 1350 nm": 2.9}, "mean_interband_ε2_from_800_to_2500_nm": 8.6}, "structure": {"cell": {"a": 9.196, "c": 11.026}, "sites": [["Ir", "9d", 0.5, 0, 0.5], ["Te", "6c", 0, 0, 0.132], ["Te", "18f", 0.0019, 0.2516, 0.6214]], "relaxed_in": "r²SCAN+rVV10", "starting_structure": "a calculated one from the Materials Project"}, "ground_state": {"method": "r²SCAN+rVV10", "program": "dft", "energy_above_hull_meV_per_atom": 1, "magnetic_order": "none"}, "notes_on_the_results": {"notes": ["The free electrons' plasma energy is 2.44 eV (2.7 across c and 1.7 along c). The plasmon is given for light polarised across c, where the crystal conducts best. With the transitions between bands, the lowest plasmon lies at 0.57 eV, where that polarisation's ε₁ rises through zero and ε₂, with the free electrons' part, is 4.6. With such a loss a zero counts only if its width is under a fifth of its energy, and this one's width is 0.09 eV, which depends on the assumed damping. By axis, the lowest plasmons are: 0.57 eV across c and none under 8 eV (a zero at 0.36 eV is too damped) along c.", "Up to 8 eV, the mean ε₂ of the transitions between bands has a local peak of 21 at 3.2 eV. For light polarised across c, the ε₂ of the transitions between bands is already over 1 at 0.3 eV, the lowest energy that is looked at, so no onset is given. It stays under 1 from the plasmon up to 0.62 eV, which is a clear window of 0.04 eV, less than the transitions are smeared by.", "At 633 nm, by axis, ε is 16 + 14i across c and 19 + 29i along c. Depending on the polarisation, it reflects 44% across c and 55% along c, a contrast of 11 points.", "Between 0.5 and 5 eV, a small sphere of it in water absorbs with its most prominent peak at 0.55 eV, where its cross-section for each volume is 7.6 μm² per μm³ and ε is −2.7 + 5.1i for the polarisation that absorbs most. By 5 eV that cross-section has risen further, to 59. The sphere's plasmon needs ε₁ near −3.5 and a small ε₂.", "From 0.42 eV to 0.52 eV the crystal is hyperbolic: ε₁ is negative for one polarisation and positive for another, and in both larger in size than ε₂. The loss matters least at 0.45 eV, where ε is −17 + 10i across c and 9.6 + 5.1i along c. Its lower end is set by the positive ε₁, and just beyond it ε is 5.9 + 7.3i along c. Its upper end is set by the negative ε₁, and just beyond it ε is −5.0 + 5.7i across c.", "The remaining notes are on the crystal's structure and ground state.", "Learned potentials relaxed some other structures of this formula and put them higher, and DFT didn't calculate them, so one may still be lower."]}, "run_times": {"this_property": ["r²SCAN+rVV10 single point with independent-particle optics (11 atoms, 250 k-points, 181 bands, k·p interpolation between the k-points): 60 s on 16 vCPUs (Intel Xeon)."]}}